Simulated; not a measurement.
{"formula": "Fe(C3H6O)2(SCN)2", "space_group": "P-1", "property": "refractive index and optical absorption", "method": {"name": "r²SCAN+rVV10 by independent particles, moved to HSE06's gap, without excitons, local fields, phonons or spin–orbit coupling", "program": "dft", "known_error": "We have no test on magnets, and in our tests on 54 other crystals with direct gaps over 1.2 eV, it missed the refractive index measured below the gap by 3% on average."}, "notes": ["The onsets share the error of HSE06's gap. In our tests on 44 magnetic insulators of 3d metals, HSE06 missed the measured gap, mostly an edge of absorption, by 0.7 eV on average, and was usually too wide.", "The remaining notes are on the crystal's structure and ground state.", "Without a U, the gap in r²SCAN+rVV10 of a compound with moments on an open d shell can be several times too narrow.", "r²SCAN+rVV10 can choose the wrong magnetic order, or give one to a crystal that really has none."], "caution": "Some of these results are doubtful; see the notes after them.", "structure": {"cell": {"a": 5.646, "b": 7.476, "c": 7.644, "alpha": 108.08, "beta": 100.25, "gamma": 96.9}, "sites": [["N", "2i", 0.24, 0.895, 0.8428], ["H", "2i", 0.0359, 0.5577, 0.7559], ["H", "2i", 0.1505, 0.6199, 0.4453], ["H", "2i", 0.1558, 0.3534, 0.6432], ["H", "2i", 0.3975, 0.5421, 0.1676], ["H", "2i", 0.406, 0.7295, 0.0651], ["H", "2i", 0.4795, 0.7825, 0.3141], ["Fe", "1a", 0, 0, 0], ["C", "2i", -0.0081, 0.4027, 0.6805], ["C", "2i", 0.103, 0.6916, 0.1941], ["C", "2i", 0.3613, 0.6854, 0.1798], ["C", "2i", 0.4136, 0.8583, 0.7847], ["O", "2i", 0.0322, 0.2313, 0.893], ["S", "2i", 0.3421, 0.1925, 0.2914]], "relaxed_in": "r²SCAN+rVV10", "starting_structure": "a measured one from the Crystallography Open Database"}, "values": {"refractive_index_at_long_wavelengths": 1.71, "electronic_permittivity": 2.94, "refractive_index_at_589_nm": 1.75, "refractive_index_at_589_nm_by_polarisation": {"at 32° from b": 1.58, "at 18° from c": 1.65, "at 13° from a": 1.99}, "birefringence_at_long_wavelengths": 0.364, "birefringence_at_589_nm": 0.408, "abbe_number": 25, "onset_of_direct_absorption_at_1_per_μm_eV": 3.13, "onset_above_band_gap_eV": 0.25, "onset_of_direct_absorption_at_10_per_μm_eV": 4.88, "direct_absorption_at_589_nm_per_μm": 0, "efficiency_of_an_ideal_solar_cell_0.5_μm_thick_by_direct_absorption_percent": 3.0}, "ground_state": {"method": "r²SCAN+rVV10", "program": "dft", "energy_above_hull_meV_per_atom": 219, "magnetic_order": "ferromagnetic", "kind_of_order_is_decided_in_this_method": false}, "notes_on_the_results": {"notes": ["Every transition is moved up by 2.13 eV, which makes the least direct gap 2.88 eV, as in HSE06. That is also its band gap.", "The transition across r²SCAN+rVV10's least direct gap, at Γ, is forbidden or nearly so: its Kane energy 2|p|²/m is under 0.01 eV. No transition at that point up to 3.0 eV higher has a mean Kane energy of 1 eV.", "Some polarisation reaches 1 per μm at 2.92 eV, but from 3.55 to 3.82 eV none does, and only at 5.19 eV do they all. The first polarisation lies at 27° from a and the last at 15° from b, 71° apart. In between, the strongest absorption falls back to 0.00 per μm, at 3.73 eV.", "Up to 10 eV, the mean ε₂, smoothed by 0.1 eV, has 6 peaks, of which the lowest in energy and the most prominent are 0.44 at 4.0 eV, 1.6 at 5.5 eV, 2.4 at 6.9 eV and 3.9 at 7.9 eV.", "Sunlight (AM1.5G) offers 2.6 mA/cm² above the band gap of 2.88 eV, of which a film 500 nm thick on a mirror, with no reflection at its front, absorbs 1.3. With only the radiative loss of a perfect absorber with that gap, a film's efficiency would be 3.0%. That is as uncertain as the absorption near the edge.", "The shift exceeds the gap that it corrects, so the strength of the absorption near the edge is uncertain. Where that absorption is strong, the index is uncertain too, even at long wavelengths. In a magnet one shift for all transitions is crude, and those within an ion's own shell, which colour many such crystals, are missing. Local fields would lower the index and the absorption most for light polarised perpendicular to its chains.", "A weaker band lies below the main absorption, and the onset at 1 per μm may be either's.", "The remaining notes are on the crystal's structure and ground state.", "Its volume ends 5% smaller than in the measured structure from which it began. The calculation leaves out thermal and zero-point expansion.", "The magnetic order is undecided, since the lowest states are too close to rank with confidence."]}, "run_times": {"this_property": ["HSE06 single point with band energies (27 atoms, 36 k-points, bands at 6 k-points, spin-polarised): 75 s on 16 vCPUs (AMD EPYC).", "r²SCAN+rVV10 single point with independent-particle optics (27 atoms, 140 k-points, 124 bands, k·p interpolation between the k-points, spin-polarised): 74 s on 16 vCPUs (AMD EPYC).", "r²SCAN+rVV10 single point with independent-particle optics (27 atoms, 140 k-points, 1 k-point for the optics, 39 empty bands, spin-polarised): 70 s on 16 vCPUs (AMD EPYC).", "Together these used 58 vCPU-minutes."]}}